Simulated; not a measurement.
{"formula": "ZrSiO4", "space_group": "I4_1/amd", "property": "Bader charges", "method": {"name": "r²SCAN, with Bader's analysis of the density", "program": "our DFT code", "known_error": "In our tests on over 100 crystals, our DFT code's and VASP's mean charges of an element differed by 0.01 e in the median, and by about 0.3 e at most, in perchlorates, where our DFT code's match a calculation with all the electrons."}, "notes": ["A Bader charge is not an oxidation state: in a salt it's usually smaller, and in an alloy it also counts how the atoms share the space.", "Our own script averages the atoms' charges, and gives any maximum of the density on a bond between two like atoms of a non-metal or metalloid to those atoms.", "The remaining notes are on the crystal's structure and ground state.", "The gap in r²SCAN is typically 20 to 30% too narrow, by our tests."], "values": {"mean_charges_e": {"Zr": 2.77, "Si": 3.32, "O": -1.52}, "mean_basin_volumes_Å3": {"Zr": 9.6, "Si": 2.8, "O": 13.3}}, "structure": {"origin_choice": 2, "cell": {"a": 6.624, "c": 5.988}, "sites": [["Zr", "4a", 0, 0.75, 0.125], ["Si", "4b", 0, 0.25, 0.375], ["O", "16h", 0, 0.066, 0.1959]], "relaxed_in": "r²SCAN", "starting_structure": "a measured one from the Crystallography Open Database"}, "ground_state": {"method": "r²SCAN", "program": "our DFT code", "energy_above_hull_meV_per_atom": 0, "magnetic_order": "none"}, "run_times": {"this_property": ["Our DFT code, r²SCAN single point with Bader charges (12 atoms, 7×7×7 k-mesh): 6 s on 4 vCPUs (AMD EPYC)."]}}